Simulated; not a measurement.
{"material": "amorphous Zn₆₂Ga₃₈ oxide", "family": "amorphous oxide semiconductors", "design": {"base": "Zn", "second": "Ga", "second_percent": 38, "third": null, "third_percent": 0, "fourth": null, "fourth_percent": 0}, "nominal_atomic_percent": {"Ga": 17.35, "O": 54.34, "Zn": 28.31}, "method": "One cell of this glass, which learned potentials quenched from the melt and DFT then relaxed. One cell's values scatter about the glass's. Springs kept the hot anions from pairing. So fast a quench leaves more disorder than a real glass has, and the composition may really crystallise or unmix. VASP then calculated the cells in r²SCAN+rVV10 at one k-point, without spin. A cell counts as relaxed if no force is over 0.15 eV/Å. A learned potential proposes how the ions follow a strain or a field, and directions in which it slides are pinned. That can leave one cell's modulus a fifth too high. The moduli are Voigt's averages, an upper bound. Neighbours are counted within 1.32 times the cation's usual distance to its three nearest anions, and their means are over the cations. The mean bond length averages each kind of bond's median. The formation energy is from the elements' crystals and molecules, whose runs had their own cutoff and k-meshes, with no correction. The electrons' responses are plain r²SCAN's. ε∞ is from our DFT code, by perturbation theory on a 3×3×3 mesh, with the cells as VASP had relaxed them. The ions' part of κ is VASP's, with Born charges from a finite field at one k-point. The spectrum is VASP's, of independent electrons on a 3×3×3 mesh, with the empty bands raised by HSE06's shift. Tauc's line is fitted where α is 30,000 to 200,000 per cm, and no gap is given where it ends well below the cells' lowest transitions. The index is at 633 nm, from our DFT code's ε∞, with that spectrum's dispersion.", "check_against_measurements": {"summary": "Against measurements on dense films and bulk glasses of oxides and oxynitrides, this method's mean error, and its root-mean-square error in a change, were: density 1% low and 5% (45 cases); Young's modulus 18% low and 21% (29 cases); index 1% high and 3% (34 cases); dielectric constant κ 3% low and 37% (76 cases); Tauc gap 13% low and 23% (31 cases, and 1 with no value). Over amorphous materials of all sorts, they were 1% high and 2% for 50 bond lengths, and 1% high and 13% for 53 coordination numbers. No formation energy or thermal conductivity was compared. Those cases had ε∞ from VASP's finite field at one k-point, so the index and κ with our DFT code's ε∞ haven't been compared with measurements.", "properties": {"density": {"bar": "met", "least_change_taken_as_resolved": "12%"}, "Young's modulus": {"bar": "missed, with an error in a change of 21% (23% among films), against a bar of 11% and 64% for predicting no change", "least_change_taken_as_resolved": "26%"}, "refractive index": {"bar": "missed, with an error in a change of 4.1% among films, against a bar of 3.5% and 19% for predicting no change", "least_change_taken_as_resolved": "7%"}, "dielectric constant κ": {"bar": "missed, with an error in a change of 37% (45% among films), against a bar of 15% and 90% for predicting no change", "least_change_taken_as_resolved": "57%"}, "mean bond length": {"bar": "missed, with an error in a change of 2.7% among films, against a bar of 2% and 22% for predicting no change", "least_change_taken_as_resolved": "4%"}, "mean coordination number": {"bar": "missed, with an error in a change of 13% (15% among films), against a bar of 10% and 69% for predicting no change", "least_change_taken_as_resolved": "17%"}}}, "atoms_in_the_cell": {"Ga": 18, "O": 56, "Zn": 29}, "density_g_per_cm3": 5.299, "youngs_modulus_gpa": 82.603, "mean_coordination": 4.234, "mean_bond_length_angstrom": 1.949, "formation_energy_ev_per_atom": -1.712, "static_dielectric_constant": 11.858, "refractive_index": 2.013, "bulk_modulus_gpa": 73.987, "shear_modulus_gpa": 31.434, "electronic_dielectric_constant": 3.87, "hse06_gap_between_levels_at_gamma_ev": 2.489, "failures": [], "structure_from_the_learned_potential": {"cubic_cell_side_angstrom": 10.904, "positions_angstrom": {"Ga": [[3.796, 0.337, 5.35], [4.048, 1.433, 0.325], [5.123, 5.682, 4.256], [2.169, 3.198, 5.415], [0.852, 5.592, 10.899], [4.362, 9.304, 1.573], [6.861, 7.016, 6.407], [3.949, 2.041, 8.0], [1.415, 3.061, 1.298], [4.781, 9.607, 9.465], [10.177, 4.483, 8.297], [6.15, 0.635, 7.056], [0.559, 0.659, 4.945], [7.137, 1.773, 1.527], [0.805, 9.303, 6.334], [10.673, 8.87, 3.467], [1.919, 7.942, 8.956], [2.85, 8.234, 4.047]], "O": [[3.535, 2.423, 9.763], [3.25, 1.976, 4.536], [9.869, 2.973, 7.364], [8.092, 8.268, 7.087], [2.27, 4.702, 0.794], [5.942, 1.525, 2.821], [0.422, 9.945, 0.599], [10.243, 6.114, 0.86], [2.658, 3.058, 7.208], [1.162, 7.601, 3.094], [8.562, 2.378, 4.101], [8.122, 3.359, 1.379], [8.921, 1.299, 9.631], [7.528, 6.359, 1.268], [4.309, 10.508, 0.135], [1.836, 4.975, 5.103], [5.152, 4.523, 2.769], [8.955, 7.904, 9.756], [3.301, 9.076, 8.572], [2.147, 7.962, 5.806], [7.572, 5.352, 6.768], [3.806, 6.747, 3.496], [5.777, 8.04, 9.8], [0.799, 4.571, 9.359], [5.909, 2.3, 8.004], [8.826, 4.541, 9.545], [5.868, 2.083, 0.083], [0.495, 8.634, 8.024], [10.493, 10.885, 6.443], [7.644, 9.928, 4.203], [6.303, 10.471, 8.784], [3.777, 7.688, 0.834], [5.291, 7.438, 7.172], [1.208, 7.424, 10.556], [10.325, 8.566, 5.234], [5.605, 0.954, 5.326], [10.89, 2.204, 0.497], [4.705, 4.675, 8.461], [9.393, 8.445, 2.211], [0.479, 3.87, 2.63], [10.451, 5.924, 7.103], [0.515, 2.434, 5.042], [7.942, 0.488, 6.717], [2.636, 1.642, 1.49], [2.004, 10.58, 5.545], [4.295, 9.362, 4.904], [6.488, 6.96, 4.583], [2.622, 6.421, 8.183], [8.212, 0.331, 1.18], [5.088, 4.249, 5.385], [0.187, 10.7, 3.354], [5.253, 5.382, 0.213], [2.858, 9.597, 2.592], [6.047, 8.879, 2.085], [9.649, 5.45, 3.896], [4.156, 0.358, 7.29]], "Zn": [[1.502, 0.077, 1.902], [4.769, 6.546, 8.824], [9.493, 1.077, 7.792], [9.545, 3.474, 2.861], [5.131, 3.787, 10.098], [8.754, 9.778, 5.84], [6.622, 4.646, 1.535], [3.814, 5.686, 1.616], [9.349, 3.062, 10.644], [9.765, 7.586, 7.947], [3.85, 8.568, 6.706], [9.99, 0.44, 0.283], [8.613, 6.103, 10.573], [7.887, 9.713, 2.262], [5.916, 7.272, 0.69], [7.248, 0.96, 4.295], [0.777, 5.531, 3.574], [1.9, 8.178, 1.307], [9.01, 6.525, 2.468], [2.623, 4.469, 8.561], [7.408, 8.781, 8.906], [6.023, 8.827, 4.129], [10.238, 8.331, 0.294], [4.978, 2.795, 3.976], [1.557, 6.201, 6.514], [9.528, 2.722, 5.594], [9.115, 5.538, 5.665], [6.014, 4.139, 7.057], [7.013, 1.309, 9.54]]}}, "structure_relaxed_by_dft": {"cubic_cell_side_angstrom": 10.824, "positions_angstrom": {"Ga": [[3.73, 0.346, 5.118], [4.232, 1.472, 0.615], [5.061, 5.616, 4.217], [2.216, 3.176, 5.475], [0.77, 5.449, 10.748], [4.284, 9.178, 1.567], [6.651, 7.016, 6.473], [3.912, 1.904, 8.049], [1.494, 3.048, 1.348], [4.799, 9.581, 9.49], [9.962, 4.484, 8.147], [6.038, 0.641, 6.806], [0.447, 0.692, 4.846], [7.016, 1.646, 1.386], [0.797, 9.265, 6.344], [10.558, 8.734, 3.511], [1.881, 7.998, 9.116], [2.835, 8.153, 4.126]], "O": [[3.602, 2.328, 9.826], [3.193, 1.995, 4.433], [9.459, 3.208, 6.976], [8.018, 8.206, 7.087], [2.284, 4.646, 0.674], [5.36, 1.563, 2.215], [0.397, 10.053, 0.404], [10.073, 5.499, 0.902], [2.62, 2.923, 7.272], [1.121, 7.432, 3.215], [8.75, 2.191, 3.886], [8.011, 3.229, 1.354], [8.995, 1.43, 9.366], [7.517, 6.26, 1.416], [4.374, 10.457, 0.235], [1.904, 4.974, 5.286], [5.091, 4.473, 2.705], [8.854, 7.891, 9.81], [3.215, 9.177, 8.69], [2.179, 7.94, 5.908], [7.472, 5.415, 6.794], [3.742, 6.68, 3.456], [5.773, 8.013, 9.831], [0.68, 4.389, 9.23], [5.829, 2.254, 7.79], [8.595, 4.589, 9.39], [6.055, 2.081, 10.629], [0.509, 8.691, 8.086], [10.366, 10.789, 6.355], [7.678, 9.786, 4.129], [6.25, 10.408, 8.615], [3.696, 7.574, 0.75], [5.127, 7.524, 7.259], [0.981, 7.347, 10.63], [10.238, 8.378, 5.285], [5.621, 0.994, 4.974], [10.654, 2.329, 0.721], [4.659, 4.653, 8.377], [9.394, 8.218, 2.17], [0.664, 3.776, 2.8], [10.424, 6.037, 7.181], [0.546, 2.438, 5.164], [7.835, 0.503, 6.508], [2.555, 1.565, 1.484], [1.934, 10.502, 5.389], [4.282, 9.317, 4.847], [6.382, 6.916, 4.626], [2.567, 6.395, 8.459], [8.13, 0.226, 1.078], [5.048, 4.151, 5.306], [0.089, 10.564, 3.289], [5.289, 5.35, 0.144], [2.758, 9.425, 2.583], [5.985, 8.757, 2.09], [9.643, 5.312, 4.126], [4.136, 0.3, 7.043]], "Zn": [[1.452, 0.007, 1.838], [4.665, 6.511, 8.907], [9.431, 1.33, 7.432], [9.717, 2.997, 2.434], [5.228, 3.721, 9.944], [8.696, 9.621, 5.839], [6.602, 4.547, 1.52], [3.821, 5.592, 1.523], [9.206, 3.176, 10.508], [9.716, 7.637, 8.052], [3.796, 8.804, 6.797], [9.891, 0.558, 0.103], [8.526, 6.076, 10.57], [7.876, 9.515, 2.186], [5.964, 7.192, 0.757], [7.526, 0.912, 4.451], [0.848, 5.44, 3.733], [1.907, 7.8, 1.469], [9.106, 6.213, 2.501], [2.615, 4.349, 8.631], [7.337, 8.75, 8.879], [6.007, 8.765, 4.101], [10.135, 8.501, 0.303], [4.937, 2.718, 3.839], [1.632, 6.204, 6.7], [9.66, 3.379, 5.085], [9.043, 5.952, 5.778], [5.981, 4.118, 6.979], [7.095, 1.312, 9.212]]}}, "run_times": ["r²SCAN response to a field in our DFT code, 4 runs (103 atoms): 27 to 28 s each on one H100."]}